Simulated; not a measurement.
{"formula": "RuIn3", "space_group": "P4_2/mnm", "property": "an insulator's quasiparticle gap, with spin–orbit coupling", "method": {"name": "G₀W₀ with spin–orbit coupling, starting from the crystal as relaxed in r²SCAN", "program": "dft", "run_in": "G₀W₀ with spin–orbit coupling", "as_run": ["G₀W₀ from r²SCAN, by the DFT code, on the structure that r²SCAN relaxed in the DFT code, with the screening's full dependence on frequency and without phonons. Each band edge is then moved as spin–orbit coupling moves it in r²SCAN."], "by_quantity": ["band gap, least direct gap: G₀W₀ from r²SCAN, plus r²SCAN's shift by spin–orbit coupling"], "in_general": "One step of many-body perturbation theory corrects the band edges, usually r²SCAN's. With elements beyond Ni, each then moves as spin–orbit coupling moves it in r²SCAN. Excitons and phonons are left out. On 23 heavy-atom crystals it missed measured gaps by 0.2 eV on average and 0.9 at worst, mostly too wide. Beyond those, CsF's was 0.8 too narrow. Copper's filled d levels make gaps about 1 eV too narrow, probably partly because our basis is incomplete. The DFT code calculates the quasiparticle levels, and r²SCAN's with and without the coupling. Our own scripts extrapolate the first in plane waves and k-points, interpolate them onto the crystal's denser bands, and add the coupling's effect.", "caveats": ["No parameter was fitted to measurement, but r²SCAN is G₀W₀'s usual start here because it came nearest to measured gaps in tests, which may have included this crystal."]}, "notes": ["G₀W₀ from r²SCAN, by the DFT code, on the structure that r²SCAN relaxed in the DFT code, with the screening's full dependence on frequency and without phonons. Each band edge is then moved as spin–orbit coupling moves it in r²SCAN."], "caution": "Some of these results are doubtful; see the notes after them.", "values": {"band_gap_by_G₀W₀_plus_r²SCAN's_shift_by_spin–orbit_coupling_in_eV": 0.49, "least_direct_gap_by_G₀W₀_plus_r²SCAN's_shift_by_spin–orbit_coupling_in_eV": 0.9, "excess_of_the_least_direct_gap_over_the_band_gap_by_G₀W₀_plus_r²SCAN's_shift_by_spin–orbit_coupling_in_eV": 0.41}, "structure": {"cell": {"a": 7.023, "c": 7.298}, "sites": [["Ru", "4f", 0.1561, 0.1561, 0], ["In", "4c", 0, 0.5, 0], ["In", "8j", 0.3449, 0.3449, 0.2636]], "relaxed_in": "r²SCAN", "starting_structure": "a calculated one from the Materials Project"}, "notes_on_the_results": {"notes": ["Band gap in G₀W₀, with spin–orbit coupling: 0.49 eV, indirect, from a point near k = (0.44, 0.44, 0.5) to a point near k = (0, 0, 0.4). The least direct gap is 0.90 eV, at M. Here k is in the reciprocal axes of the conventional cell. Without the coupling the band gap is 0.49 eV. The steps and the error that follow are of that gap.", "In r²SCAN, G₀W₀'s two edge states lie 0.39 eV apart. With bare exact exchange in place of r²SCAN's exchange and correlation they would lie 4.1 eV apart, so screening takes back 3.6 eV. The quasiparticles' weights Z are 0.76 at the top and 0.75 at the bottom.", "Convergence: 32 k-points, with the screening and the empty bands cut off at 100 eV, give an unconverged 0.44 eV. Extrapolating the mesh, from 16 and 32 points, changes that by 0.00 eV. Extrapolating the basis, by runs with harder PAW files and cutoffs of up to 260 eV on a coarser mesh, and by a remainder that is fitted to higher cutoffs in small cells, changes it by +0.05 eV. An edge lies between the mesh's points, where the correction is interpolated. The numerical error is about ±0.07 eV, mostly from the basis."], "on_the_method": {"caveats": ["An edge lies between the mesh's points, where the correction is interpolated. The numerical error is about ±0.07 eV, mostly from the basis."], "uncertainty_of_the_calculation": {"band gap": "0.07 eV"}}}, "run_times": {"this_calculation": ["G₀W₀@r²SCAN quasiparticle energies with their ground state, 3 runs (16 atoms): from 28 s (16 k-points, 927 bands, 100 eV screening cutoff) to 5.6 min (2 k-points, 3,585 bands, 260 eV screening cutoff) on 16 vCPUs (Intel Xeon), summing to 7.5 min.", "G₀W₀@r²SCAN quasiparticle energies with their ground state, 3 runs (16 atoms, 2 k-points): from 14 s (927 bands, 100 eV screening cutoff) to 62 s (1,890 bands, 165 eV screening cutoff) on 4 vCPUs (AMD EPYC), summing to 1.8 min.", "r²SCAN single point with band energies, 2 runs (16 atoms, 108 k-points): 10 s (bands at 3 k-points) and 11 s (bands at 4 k-points) on 4 vCPUs (AMD EPYC).", "r²SCAN+SOC single point with band energies (16 atoms, 48 k-points, with a search for the band edges over many further k-points): 46 s on 16 vCPUs (Intel Xeon).", "Together these used 2.4 vCPU-hours."]}}